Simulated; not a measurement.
{"formula": "NaPO3", "space_group": "P2_1/c", "property": "band gap", "method": {"name": "HSE06, without phonons or spin–orbit coupling, but for the values that name the coupling", "program": "dft"}, "notes": ["HSE06's band edges were sought on its k-mesh, at points where the ground state's bands lie at or near their edges, and where its own levels pointed to a narrower gap. So a place that symmetry doesn't fix is usually taken from those bands, and is only rough.", "Coordinates of k are in the reciprocal axes of the conventional cell.", "The remaining notes are on the crystal's structure and ground state.", "A real form can lie above another if it is made at high pressure or temperature. DFT can also misrank two forms, as r²SCAN puts rutile above anatase, and hcp Co above bcc."], "caution": "The crystal's structure or ground state is in some doubt; see the notes after the results.", "structure": {"cell": {"a": 7.624, "b": 5.978, "c": 13.127, "beta": 121.14}, "sites": [["Na", "4e", 0.1964, 0.07, 0.3041], ["Na", "4e", 0.1882, 0.6721, 0.5014], ["P", "4e", 0.2776, 0.1561, 0.596], ["P", "4e", 0.3418, 0.575, 0.311], ["O", "4e", 0.1543, 0.6479, 0.3105], ["O", "4e", 0.1805, 0.1446, 0.1157], ["O", "4e", 0.1911, 0.0636, 0.4746], ["O", "4e", 0.2858, 0.5536, 0.1748], ["O", "4e", 0.4549, 0.1273, 0.8784], ["O", "4e", 0.4812, 0.7026, 0.8492]], "relaxed_in": "r²SCAN", "starting_structure": "a measured one from the Crystallography Open Database"}, "values": {"band_gap_eV": 7.28, "gap_type": "indirect", "valence_top_at": "near k = (0.5, 0.24, −0.01)", "conduction_bottom_at": "Γ", "least_direct_gap_eV": 7.33, "least_direct_gap_at": "Γ", "band_gap_with_spin_orbit_eV": 7.28}, "ground_state": {"method": "r²SCAN", "program": "dft", "energy_above_hull_meV_per_atom": 7, "band_gap_eV": 6.12, "magnetic_order": "none"}, "notes_on_the_results": {"notes": ["Spin–orbit coupling doesn't change the gap in r²SCAN on this structure, and so is taken not to change HSE06's.", "The remaining notes are on the crystal's structure and ground state.", "The crystal lies 7 meV per atom above another structure of this formula, one from the Materials Project in space group P-1."], "on_the_method": {"known_error": "In our tests on 19 crystals other than halides to which it gave over 6 eV, HSE06 missed the measured gap, mostly an edge of absorption, by 0.65 eV on average, and was usually too narrow."}}, "run_times": {"this_property": ["HSE06 single point with band energies (40 atoms, 12 k-points, bands at 7 k-points): 45 s on 16 vCPUs (Intel Xeon).", "r²SCAN+SOC single point with band energies (40 atoms, 18 k-points, with a search for the band edges over many further k-points): 21 s on 16 vCPUs (AMD EPYC).", "Together these used 18 vCPU-minutes.", "Of these, the runs added for a study of the band edges with spin–orbit coupling (methods run: r²SCAN+SOC) used 5.6 vCPU-minutes.", "A calculation may also rest on runs that weren't added for it."]}}